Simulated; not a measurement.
{"formula": "Cs2OsF6", "space_group": "I4/mmm", "property": "electric field gradients and quadrupole couplings", "method": {"name": "r²SCAN", "program": "dft", "known_error": "These runs use the DFT code's usual PAW data, as the ground state did."}, "notes": ["The gradients are for atoms at rest. Vzz is the tensor's principal value of largest size. A coupling is the size of eQVzz/h, for the isotope's tabulated quadrupole moment Q (Stone, IAEA, INDC(NDS)-0833, 2021). A site's number counts its element's sites in the structure's order.", "Spin–orbit coupling is left out, which can move the gradients at and beside Os. In our tests it moved some heavy elements' by next to nothing, and Bi's in Bi₂Se₃ by over half.", "We haven't compared a gradient at Os with measurement, so the known error doesn't cover it.", "The gradients are those of the magnetic state, whose order, uneven filling of the orbitals or slight distortion can give a site a gradient or an asymmetry that the structure's symmetry forbids. Where it makes a site's atoms differ, the largest is given. An NQR line leaves out the hyperfine field of that order, which would split it.", "The gradient at Os depends on how its open d shell is filled, which spin–orbit coupling, left out here, can change. In our tests on four salts of Fe with nearly degenerate d orbitals, the splittings were mostly 1.6 to 3 times too large.", "The remaining notes are on the crystal's structure and ground state.", "With spin–orbit coupling a gap in r²SCAN is usually too narrow, so it needn't be nearer the real one than the gap without.", "The magnetic orders were compared without spin–orbit coupling, which is strong on Os, and can change which is lowest.", "r²SCAN can choose the wrong magnetic order, or give one to a crystal that really has none."], "caution": "The crystal's structure or ground state is in some doubt; see the notes after the results.", "values": {"sites": {"Cs": {"Vzz_1e21_V_per_m2": -0.73, "asymmetry": 0.0, "isotope": "133Cs", "quadrupole_coupling_size_MHz": 0.061, "highest_NQR_line_MHz": 0.013}, "Os": {"Vzz_1e21_V_per_m2": 37.7, "asymmetry": 0.0, "Vzz_axis": "along c (towards a neighbouring F)", "isotope": "189Os", "quadrupole_coupling_size_MHz": 784, "highest_NQR_line_MHz": 392}, "F1": {"Vzz_1e21_V_per_m2": 11.3, "asymmetry": 0.0}, "F2": {"Vzz_1e21_V_per_m2": 13.4, "asymmetry": 0.39}}}, "structure": {"cell": {"a": 6.538, "c": 8.697}, "sites": [["Cs", "4d", 0, 0.5, 0.25], ["Os", "2a", 0, 0, 0], ["F", "4e", 0, 0, 0.2197], ["F", "8h", 0.2136, 0.2136, 0]], "relaxed_in": "r²SCAN", "starting_structure": "a calculated one from the Alexandria database"}, "ground_state": {"method": "r²SCAN", "program": "dft", "energy_above_hull_meV_per_atom": 7, "magnetic_order": "antiferromagnetic", "kind_of_order_is_decided_in_this_method": false}, "notes_on_the_results": {"notes": ["By Löwdin's projections in the DFT code, Os's d orbitals hold 5.75 electrons, and dxy + dx²−y² − (dxz + dyz)/2 − dz² is +0.74, with z along the axis of Vzz. These counts move charge from anions to cations, so they compare only between sites with like neighbours, and to about 0.03 electron. A positive imbalance makes Vzz more positive, but uneven p orbitals, which aren't counted, often outweigh it.", "The remaining notes are on the crystal's structure and ground state.", "The crystal's relaxation began in space group Fm-3m with 9 atoms in the primitive cell, and didn't keep that symmetry.", "The crystal lies 7 meV per atom above another structure of this formula, one built by analogy with a form of Cs₂ReF₆, in space group P-3m1.", "The magnetic order is undecided, since the lowest states are too close to rank with confidence.", "Without a U, the gap in r²SCAN of a compound with moments on an open d shell can be several times too narrow.", "By the formula's charges, its Os has four 5d electrons, and in an octahedron spin–orbit coupling usually leaves such an ion with no moment (J = 0). So the real crystal may well have no moments on Os, and no order of them. In our tests K₂OsBr₆ and Ba₂YIrO₆ kept their moments even with the coupling, though both are really non-magnetic (Warzanowski et al., doi:10.1103/PhysRevB.108.125120, 2023; and Hammerath et al., arXiv:1707.06027, 2017)."]}, "run_times": {"this_property": ["r²SCAN single point with electric field gradients (18 atoms, 96 k-points, spin-polarised): 89 s on 4 vCPUs (Intel Xeon).", "r²SCAN single point (18 atoms, 96 k-points, spin-polarised): 43 s on 4 vCPUs (Intel Xeon).", "Together these used 8.8 vCPU-minutes."]}}